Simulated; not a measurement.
{"formula": "NiPt3Ge2", "space_group": "Ibam", "property": "band gap", "method": {"name": "HSE06, without phonons or spin–orbit coupling", "program": "dft", "known_error": "In our tests HSE06 closed several narrow gaps, of up to 0.3 eV, and an optical one of 0.75 eV. A zero can also be false where the real crystal has a lower symmetry."}, "structure": {"cell": {"a": 5.271, "b": 12.541, "c": 5.369}, "sites": [["Ni", "4a", 0, 0, 0.25], ["Pt", "4b", 0.5, 0, 0.25], ["Pt", "8j", 0.2391, 0.1823, 0], ["Ge", "8j", 0.2303, 0.8731, 0]], "relaxed_in": "r²SCAN", "starting_structure": "a calculated one from the Alexandria database"}, "values": {"band_gap_eV": 0.0, "band_gap_with_spin_orbit_eV": null}, "ground_state": {"method": "r²SCAN", "program": "dft", "energy_above_hull_meV_per_atom": 64, "band_gap_eV": 0.0, "band_gap_with_spin_orbit_eV": 0.0, "magnetic_order": "none"}, "notes_on_the_results": {"notes": ["HSE06 with spin–orbit coupling wasn't run, since so plain a metal would have no gap with it either."]}, "run_times": {"this_property": ["HSE06 single point with band energies (12 atoms, 75 k-points, bands at 7 k-points): 46 s on 16 vCPUs (Intel Xeon)."]}}